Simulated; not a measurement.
{"title": "A matched pair for the selective deposition of Al₂O₃: AlMe₃, with BuSH as the inhibitor, on Ru(0001) and on SiO₂", "precursor": "AlMe₃ [trimethylaluminium]", "inhibitor": "BuSH [butanethiol]", "co-reactant": "H₂O [water]", "series": ["Selective deposition: each precursor, after BuSH [butanethiol], on two surfaces. The first is bare Ru(0001), and the second is amorphous SiO₂ with 4.1 OH per nm²"], "method": "Plane-wave PAW DFT, on periodic slabs. Learned potentials quenched any glass and proposed the poses and paths, and r²SCAN+rVV10 refined the lowest, so it gives the structures, bond lengths and charges. The other functionals' energies are single points on those structures, with hybrids only where the slab has a gap. A lower pose or path may exist, and only a few sorts of first reaction were searched. On a layer those were up to three sorts at what is left of the surface, and one attack on the inhibitor.", "known_errors": "Such calculations failed our test of whether they predict a measured selectivity. A kinetic rule, which we fixed beforehand, turned their energies into a call of growth on one surface, on the other, or with no selectivity. It was right for 22 of 50 published cases (44%), where always saying “no selectivity” is right for 25. Of the 25 selective cases it got 6 and had 3 backwards, and it called 9 of the other 25 selective. Where all the functionals agreed it was right for 19 of 38. On 24 further cases it got 11, as does that same guess. This tests the slabs, the energies and that rule together, and says nothing of any one energy's accuracy. The simpler comparisons of rates that are given here weren't tested themselves, and neither they nor the methods' agreement should be read as a forecast of whether or where a film grows. Each surface is one small, ideal patch, which is taken to stay as it is. A rate is that of the most reactive site that was found, however scarce, so a face with few such sites can seem as reactive as one with many. Steps, grain boundaries, dirt, later reactions, the precursor's decomposition in the gas and the growth of nuclei are left out, so a ratio of first steps' rates isn't a film's selectivity. This method's transition states missed our check against measurements: r²SCAN+rVV10 put 18 of 19, mostly of small molecules on silicon and metals, lower against the gas than experiments do, and was off by 0.38 eV on average (76% of their mean size, or 3.7 decades in a rate at 250 °C), and rev-vdW-DF2 by 0.30 eV (59%). A second check judged r²SCAN+rVV10's mean errors by pass marks that we fixed beforehand. Its measurements are mostly of small molecules, and its desorptions mostly of weakly bound ones, near 200 K. The 55 free-energy barriers to desorption from metals were 22% off, mostly too high, which passes, but is no better than guessing one value for all (rev-vdW-DF2 was 30% off, mostly too low, and misses). Without Au and Ag r²SCAN+rVV10's error is 32%, which would miss. The 31 on bare oxides and graphite were 18% off, which passes (rev-vdW-DF2 was 29% off, and misses). The 20 prefactors of desorption were 1.5 decades off, mostly too high, which only just passes, but is no better than guessing one value for all. The 16 free-energy barriers to a first reaction on metals were 26% off, mostly too low, which misses (rev-vdW-DF2 was 26% off, mostly too low, and misses). The 14 free-energy barriers to a layer's decomposition on metals were 51% off, mostly too high, which misses, and is no better than guessing one value for all (rev-vdW-DF2 was 50% off, and misses). The worst was four times too high, in a perfect layer that left its fragments no free site, and 3 more layers gave no value. The 10 chances that a precursor reacts at a collision were 4.2 decades off, too high in 8, which misses, and is no better than guessing one value for all (rev-vdW-DF2 was 4.0 decades off, too high in 8, and misses). About half of those references are our estimates from the dose that saturates a face, whereas the calculation is for its best site. The 12 chances that H₂ or CH₄ reacts at a collision with a metal were 1.6 decades off, too high in 12, which passes (rev-vdW-DF2 was 1.0 decades off, too high in 10, and passes). The 43 full layers' densities were 27% off, which misses. On metals the outcome was right for 42 of 43 molecules that react on heating, and 18 of 27 that leave whole, which misses. Another 5 of its slowest cases hadn't ended. No rate was checked for a precursor of Mo, Ru or Hf, on a native oxide, or for any precursor on a layer. The SiO₂ slab isn't in its lowest form. The values here count from the slab as it was prepared, unless they say otherwise.", "definitions": "Energies are electronic ones, in eV, with no zero-point term. A binding energy, a top and a reaction energy count from the surface and the molecule apart, and are negative where they lie lower. A reaction's top is its highest saddle, or what stands in for one, and its products may lie higher still. Its barrier is that top above the whole molecule's bound state, as it's given. No barrier was searched between that state and the gas or a path's start, so the desorption barrier is taken as the binding's size. A reaction's values are those of the site where its path was followed, and its product may lie lower at another. A table of the fastest reaction's rates takes each method's own fastest at each temperature. But on a layer each reaction's way in from the gas was followed too, and gives the top where it's the harder step. A layer's loss counts from the intact layer, with any co-reactant apart. It's that of one of the better-held molecules, so a weaker one may go sooner, and the last ones later. A method that has no value for it is given r²SCAN+rVV10's in the fates. Those and the uptakes are a freshly dosed layer's, before any co-reactant. A star marks what is bound to the surface, and ·H a molecule or ligand that has taken up a hydrogen.", "rates": {"about": "Rates are by transition-state theory, from each named method's energies on r²SCAN+rVV10's structures, with a value for each temperature. The spread is the range of the methods' logarithms. rev-vdW-DF2 and optB88-vdW are close kin, so their agreement shows little. Gases are ideal, with their translation, rigid rotation, symmetry number and spin. Calculated vibrations are r²SCAN+rVV10's harmonic ones, of the whole molecule and of the surface's light atoms that it engages. A small imaginary one counts as real, and any under 50 cm⁻¹ is raised to that. Estimated vibrations come from a rule of ours, which turns a gas's rigid motions into soft vibrations and is fitted to calculated ones, so their prefactors are only typical ones. On 919 calculated states, most of them outside that fit, it misses the free energy's thermal part by 12% on average (about 13-fold in a rate at 280 °C), and by far more with bulky ligands, so it's shifted to match a like calculated state where there is one. For a bulky precursor that is bonded or reacting on an insulator's layer, that shift instead comes from fits of ours to how tightly its structure is held, made on about 4,000 calculated states. With each face left out in turn, they miss those states' thermal part by 5% on average (about threefold in a rate at 250 °C). They're less sure in the most crowded states, and at a top that is no saddle. On a conductor's layer the same fits are used, and are less sure, since they were made on insulators. They're corrected there by half of their mean miss on the clean face, for that precursor or else for others. Every site is taken to cover 0.2 nm², to match the calculated one, to ignore its neighbours and to trap each molecule that strikes it while it's empty. Desorption follows from that by detailed balance. “At once” marks a constant over kT/h, about 10¹³ s⁻¹, where this theory fails and no spread is given. A reaction's rate is how fast an unreacted site is converted for good, if that were its only reaction. A product can fall back until its by-product leaves, or until a further step uses it up, which is assumed to take a second. Only the time that a site spends unreacted is counted, so a rate can exceed that step's. A reaction with no barrier, whose product lies below the bound molecule, is taken straight from the gas, with no wait as that molecule, so its rate is an upper limit. A layer's group that leaves as a molecule counts as lost only once it's in the gas. An H atom that splits off an arriving molecule on a metal is assumed not to return. The rate includes the wait for a molecule, so it can't exceed the collisions, and methods that all reach that limit may still differ on the barrier. Tunnelling, other conformers and a weakly bound molecule's free gliding are left out, so the spread isn't the whole error. These are single steps on an ideal face, and not rates of growth.", "celsius": [150, 250, 350], "pressures_Pa": {"precursor": 10, "inhibitor": 100, "co-reactant": 100}}, "surfaces": {"Ru(0001)": {"is": "bare Ru(0001)", "work_function_eV": {"r²SCAN+rVV10": 5.15}}, "SiO₂": {"is": "amorphous SiO₂ with 4.1 OH per nm²", "note": "This is one patch of 1.5 nm² of one glass, whose sites differ from each other and from other patches'. It has strained small rings, and hollows about 5 Å deep.", "slab's_band_edges_from_the_vacuum_eV": {"r²SCAN+rVV10": {"highest_filled": -8.15, "lowest_empty": -1.93}, "HSE06-D3(BJ)": {"highest_filled": -9.09, "lowest_empty": -1.75}}}}, "precursor_on_the_clean_surfaces": {"Ru(0001)": {"cell": "1.01 nm², 64 atoms before the gas, 3×3 k-points and 510 eV", "whole_molecule": {"held_by": "3 bonds between its Al and the face's Ru and 3 bonds between its C and the face's Ru", "shortest_distances_Å": {"its Al to the face's Ru": 2.47, "its C to the face's Ru": 2.33}, "its_most_stretched_bond": "Al–C, by 8%", "bader_charge_of_the_bound_molecule_e": 0.41, "binding_energy_eV": {"r²SCAN+rVV10": -2.29, "rev-vdW-DF2": -1.81, "optB88-vdW": -1.68, "spread": "0.61 eV (27%)"}, "vibrations": "calculated", "desorption": {"log10_prefactor_per_second_at_250_C": 19.2, "log10_rate_constant_per_second": {"r²SCAN+rVV10": [-7.6, -2.5, 1.0], "rev-vdW-DF2": [-1.8, 2.2, 4.9], "optB88-vdW": [-0.3, 3.5, 6.0], "spread": [7.3, 6.0, 5.0]}}}, "fastest_reaction_by_r²SCAN+rVV10_at_250_C": {"equation": "AlMe₃ → AlCH₃* + CH₃* + CH₃*, in which further bonds part too", "doubts": ["Some of these results are doubtful; see the notes after them."], "sort": "scission of its Al–Me bond", "bader_charge_of_the_gas's_atoms_at_its_end_e": 0.51, "reaction_energy_eV": {"r²SCAN+rVV10": -3.35, "rev-vdW-DF2": -2.96, "optB88-vdW": -2.66, "spread": "0.69 eV (21%)"}, "vibrations": "calculated", "notes_on_the_results": {"doubts": ["No barrier was found on the path to its product, so its rate is an upper limit.", "Bonds other than its own changed too, and the energies include that.", "Its reaction energy is that of a lower form of the product, to which no way was calculated."]}}, "other_reactions": [{"equation": "AlMe₃ → C₃H₈Al* + H*, by C–H scission", "doubts": ["Some of these results are doubtful; see the notes after them."], "notes_on_the_results": {"doubts": ["Another proposed path, which might be lower, came to nothing in DFT."]}}]}, "SiO₂": {"whole_molecule": {"held_by": "1 bond between its Al and the face's O", "shortest_distances_Å": {"its Al to the face's O": 1.99}, "bader_charge_of_the_bound_molecule_e": 0.03, "binding_energy_eV": {"r²SCAN+rVV10": -1.15, "rev-vdW-DF2": -0.95, "optB88-vdW": -1.08, "HSE06-D3(BJ)": -1.1, "ωB97M-V": -1.09, "spread": "0.20 eV (17%)"}, "vibrations": "calculated", "desorption": {"log10_prefactor_per_second_at_250_C": 18.2, "log10_rate_constant_per_second": {"r²SCAN+rVV10": [5.7, 8.1, 9.7], "rev-vdW-DF2": [8.0, 10.0, 11.3], "optB88-vdW": [6.4, 8.7, 10.2], "HSE06-D3(BJ)": [6.2, 8.5, 10.0], "ωB97M-V": [6.4, 8.6, 10.2], "spread": [2.3, 1.9, 1.6]}}}, "fastest_reaction_by_r²SCAN+rVV10_at_250_C": {"equation": "O–H* + AlMe₃ → O–AlMe₂* + CH₄", "sort": "exchange of its Me with the face's O–H", "lengths_at_its_top_Å": {"O–H, parting": 1.19, "Al–C, parting": 2.09, "H–C, forming": 1.46, "Al–O, forming": 2.98}, "reaction_energy_with_the_by_product_in_the_gas_eV": {"r²SCAN+rVV10": -2.43, "rev-vdW-DF2": -2.33, "optB88-vdW": -2.48, "HSE06-D3(BJ)": -2.44, "ωB97M-V": -2.39, "spread": "0.15 eV (6%)"}, "the_same_with_the_product_settled_to_a_lower_form_which_the_rates_do_not_use_eV": {"r²SCAN+rVV10": -2.74, "rev-vdW-DF2": -2.54, "optB88-vdW": -2.68, "HSE06-D3(BJ)": -2.66, "ωB97M-V": -2.68, "spread": "0.20 eV (7%)"}, "desorption_barrier_of_the_by_product_eV": {"r²SCAN+rVV10": 0.21, "rev-vdW-DF2": 0.2, "optB88-vdW": 0.3, "HSE06-D3(BJ)": 0.24, "ωB97M-V": 0.22, "spread": "0.10 eV (48%)"}, "vibrations": "calculated", "log10_prefactor_per_second_at_250_C": 12.9}, "other_reactions": [{"equation": "AlMe₃ → AlC₂H₆* + CH₃*", "r²SCAN+rVV10": {"reaction_energy_eV": -2.67}}]}}, "inhibitor_on_the_clean_surfaces": {"Ru(0001)": {"cell": "1.01 nm², 64 atoms before the gas, 3×3 k-points and 510 eV", "whole_molecule": {"held_by": "2 bonds between its S and the face's Ru", "shortest_distances_Å": {"its S to the face's Ru": 2.3}, "bader_charge_of_the_bound_molecule_e": -0.01, "binding_energy_eV": {"r²SCAN+rVV10": -2.08, "rev-vdW-DF2": -1.77, "optB88-vdW": -1.71, "spread": "0.37 eV (18%)"}, "vibrations": "calculated", "desorption": {"log10_prefactor_per_second_at_250_C": 18.3, "log10_rate_constant_per_second": {"r²SCAN+rVV10": [-5.8, -1.2, 1.9], "rev-vdW-DF2": [-2.1, 1.8, 4.5], "optB88-vdW": [-1.4, 2.4, 4.9], "spread": [4.4, 3.6, 3.0]}}}, "fastest_reaction_by_r²SCAN+rVV10_at_250_C": {"equation": "BuSH → SBu* + H*, by S–H scission", "sort": "scission of its S–H bond", "lengths_at_its_top_Å": {"S–H, parting": 1.4}, "bader_charge_of_the_gas's_atoms_at_its_end_e": -0.54, "vibrations": "calculated", "log10_prefactor_per_second_at_250_C": 12.3}, "other_reactions": [{"equation": "BuSH → C₄H₉S* + H*, by C–H scission", "doubts": ["Some of these results are doubtful; see the notes after them."], "notes_on_the_results": {"doubts": ["Its reaction energy is that of a lower form of the product, to which no way was calculated."]}}]}, "SiO₂": {"whole_molecule": {"held_by": "2 hydrogen bonds between its S and the face's H", "shortest_distances_Å": {"its S to the face's H": 2.17}, "bader_charge_of_the_bound_molecule_e": 0.09, "binding_energy_eV": {"r²SCAN+rVV10": -0.94, "rev-vdW-DF2": -0.9, "optB88-vdW": -1.14, "HSE06-D3(BJ)": -1.03, "ωB97M-V": -0.94, "spread": "0.24 eV (26%)"}, "vibrations": "calculated", "desorption": {"log10_prefactor_per_second_at_250_C": 17.4, "log10_rate_constant_per_second": {"r²SCAN+rVV10": [7.6, 9.5, 10.8], "rev-vdW-DF2": [8.1, 9.9, 11.1], "optB88-vdW": [5.2, 7.5, 9.1], "HSE06-D3(BJ)": [6.5, 8.6, 10.0], "ωB97M-V": [7.6, 9.5, 10.8], "spread": [2.9, 2.4, 2.0]}}}, "fastest_reaction_by_r²SCAN+rVV10_at_250_C": {"equation": "OH* + BuSH → SBu* + H₂O", "sort": "condensation of its S–H with the face's O–H group", "lengths_at_its_top_Å": {"S–H, parting": 1.68, "Si–O, parting": 1.74, "H–O, forming": 1.16, "Si–S, forming": 2.47}, "desorption_barrier_of_the_by_product_eV": {"r²SCAN+rVV10": 0.2, "rev-vdW-DF2": 0.06, "optB88-vdW": 0.13, "HSE06-D3(BJ)": 0.06, "ωB97M-V": 0.17, "spread": "0.14 eV (70%)"}, "vibrations": "calculated", "log10_prefactor_per_second_at_250_C": 11.9}, "other_reactions": [{"equation": "BuSH → SBu* + H*, by S–H scission, opening one of the face's Si–O bonds", "notes_on_the_results": {"doubts": ["At 250 °C its product mostly falls back.", "A path with a saddle 0.12 eV lower was passed over, for its poorer product or its other stages."]}}]}}, "inhibitor_layers": {"Ru(0001)": {"form": "a layer of C₄H₉S from BuSH, held by S–Ru bonds (BuSH → C₄H₉S* + ½ H₂)", "molecules_in_the_cell": 9, "molecules_per_nm2": 5.7, "height_Å": 7.7, "bonds_to_the_face": {"S–Ru": {"for_each_molecule": 2.8, "mean_Å": 2.37}}, "share_of_the_face_hidden_from_above": 0.99, "widest_opening_from_above_Å": 0.2, "widest_opening_with_one_missing_Å": 2.3, "energy_of_adding_the_first_eV": {"r²SCAN+rVV10": -2.93, "rev-vdW-DF2": -2.64, "optB88-vdW": -2.6, "spread": "0.33 eV (11%)"}, "loss_by_heat": {"equation": "C₄H₉S* → C₄H₉* + S*", "doubts": ["Some of these results are doubtful; see the notes after them."], "reaction_energy_eV": {"r²SCAN+rVV10": 0.16, "rev-vdW-DF2": 0.11, "optB88-vdW": 0.09, "spread": "0.07 eV (44%)"}, "vibrations": "calculated and estimated", "log10_rate_of_crossing_its_top_per_molecule_per_second": {"r²SCAN+rVV10": [4.7, 6.3, 7.4], "rev-vdW-DF2": [5.4, 6.8, 7.8], "optB88-vdW": [5.0, 6.5, 7.6], "spread": [0.7, 0.5, 0.4]}, "notes_on_the_results": {"doubts": ["By r²SCAN+rVV10 at 250 °C its product mostly falls back, so its rate of crossing is an upper limit on its decomposing by this path.", "In C₄H₉S* → C₄H₉* + S* nothing was followed to the gas. Its products were reached by no joined path, and may still lie far above their lowest places. So the molecule may decompose nearly as fast as it crosses that top.", "Its reaction energy is that of a lower form of the product, to which no way was calculated.", "The layer is crowded, in that its weakest molecule gains 1.0 eV less than a lone one in r²SCAN+rVV10. Any one molecule's loss can relieve that, so a fast loss may only thin the layer.", "Some states of C₄H₉S* → C₄H₈ + SH* were found at another of the layer's molecules than its first path, so the atoms that are listed for those may be a bystander's."]}}, "loss_by_H₂O": {"equation": "C₄H₉S* + H₂O → BuSH + OH*", "doubts": ["Some of these results are doubtful; see the notes after them."], "note": "In r²SCAN+rVV10 its top is crossed far faster than this, and the rate is set by the escape of what leaves.", "reaction_energy_with_the_by_product_adsorbed_eV": {"r²SCAN+rVV10": 0.85, "rev-vdW-DF2": 0.96, "optB88-vdW": 0.89, "spread": "0.11 eV (13%)"}, "reaction_energy_with_the_by_product_in_the_gas_eV": {"r²SCAN+rVV10": 2.14, "rev-vdW-DF2": 2.06, "optB88-vdW": 2.19, "spread": "0.13 eV (6%)"}, "the_same_with_the_product_settled_to_a_lower_form_which_the_rates_do_not_use_eV": {"r²SCAN+rVV10": 1.51, "rev-vdW-DF2": 1.43, "optB88-vdW": 1.52, "spread": "0.09 eV (6%)"}, "vibrations": "calculated", "notes_on_the_results": {"doubts": ["A stretch of its way has no located saddle, and a higher one may lie there.", "The layer is crowded, in that its weakest molecule gains 1.0 eV less than a lone one in r²SCAN+rVV10. Any one molecule's loss can relieve that, so a fast loss may only thin the layer."]}}}, "SiO₂": {"form": "a layer of C₄H₉S from BuSH, held by S–Si bonds, in place of some of the face's OH (BuSH + OH* → C₄H₉S* + H₂O)", "molecules_in_the_cell": 5, "molecules_per_nm2": 3.4, "height_Å": 3.5, "bonds_to_the_face": {"S–Si": {"for_each_molecule": 1.0, "mean_Å": 2.11}}, "share_of_the_face_hidden_from_above": 0.94, "widest_opening_from_above_Å": 1.6, "widest_opening_with_one_missing_Å": 2.4, "face's_protons_left_in_the_cell": {"O–H": 1}, "energy_of_adding_the_first_eV": {"r²SCAN+rVV10": 0.24, "rev-vdW-DF2": 0.19, "optB88-vdW": 0.06, "HSE06-D3(BJ)": 0.06, "ωB97M-V": 0.2, "spread": "0.18 eV (75%)"}, "notes_on_the_results": {"doubts": ["By r²SCAN+rVV10 this form wouldn't be taken up in 100 s at 100 Pa and then stay for a second, between 100 and 300 °C, so the layer may not form.", "At 200 °C, with the inhibitor at 100 Pa and what it gives off at 0.1 Pa, this layer's free energy is about 1.7 eV a cell above that of the clean face, by r²SCAN+rVV10 and a lone molecule's thermal terms. So it would fill only with more of the inhibitor, or less of that gas."]}}}, "precursor_on_a_full_layer": {"Ru(0001)": {"note": "These take the layer as given, though r²SCAN+rVV10 doesn't show it to stay at 150 or 250 or 350 °C.", "whole_molecule": {"held_by": "no bond or hydrogen bond, going by distances", "shortest_distances_Å": {"its Al to an inhibitor's H": 2.41}, "height_of_its_Al_above_the_undisturbed_layer's_highest_heavy_atom_Å": 2.3, "bader_charge_of_the_bound_molecule_e": 0.01, "binding_energy_eV": {"r²SCAN+rVV10": -0.45, "rev-vdW-DF2": -0.35, "optB88-vdW": -0.51, "spread": "0.16 eV (36%)"}, "vibrations": "estimated", "desorption": {"log10_prefactor_per_second_at_250_C": 15.9, "log10_rate_constant_per_second": {"r²SCAN+rVV10": [11.9, 12.7, "at once"], "rev-vdW-DF2": ["at once", "at once", "at once"], "optB88-vdW": [11.1, 12.0, 12.6]}}}}, "SiO₂": "It wasn't calculated, since this layer isn't shown to stay at any of these temperatures, by any of the methods."}, "precursor_on_a_layer_with_one_molecule_missing": {"Ru(0001)": {"note": "These take the layer as given, though r²SCAN+rVV10 doesn't show it to stay at 150 or 250 or 350 °C.", "whole_molecule": {"held_by": "no bond or hydrogen bond, going by distances", "shortest_distances_Å": {"its H to an inhibitor's H": 2.19}, "height_of_its_Al_above_the_undisturbed_layer's_highest_heavy_atom_Å": 1.2, "bader_charge_of_the_bound_molecule_e": 0.01, "binding_energy_eV": {"r²SCAN+rVV10": -0.42, "rev-vdW-DF2": -0.37, "optB88-vdW": -0.56, "spread": "0.19 eV (45%)"}, "vibrations": "estimated", "desorption": {"log10_prefactor_per_second_at_250_C": 15.9, "log10_rate_constant_per_second": {"r²SCAN+rVV10": [12.2, 12.9, "at once"], "rev-vdW-DF2": [12.8, "at once", "at once"], "optB88-vdW": [10.6, 11.6, 12.3], "spread": [2.2, null, null]}}}}, "SiO₂": "It wasn't calculated, since this layer isn't shown to stay at any of these temperatures, by any of the methods."}, "comparison": {"about": "These are calculated steps on ideal slabs, and no forecast of whether or where a film grows, even where the methods agree. A rule that we built on such steps called 22 of 50 published cases of selective deposition rightly (44%), where always saying “no selectivity” gets 25. What follows comes from the same states as the rates above. The precursor's uptake is how often an empty site gains it for at least a second. Where the bound molecule stays that long, every collision is assumed to count, less any that a calculated saddle before that state turns back. Otherwise it's the collisions times the chance of its likeliest reaction that leaves its central atom there. It has a range where a product can fall back or carry that atom off, or where the whole molecule, if it ignored its neighbours, would fill most sites but leaves within a second, as the further step that uses that state up takes a second or no time. Where r²SCAN+rVV10 has a by-product leave within that second, its calculated exit is the further step, and gives no range. By our own criterion the inhibitor stays where a lone molecule takes the layer's form within 100 s at 100 Pa, and then can't return to the gas within a second. A form that loses an H to a metal, or an acidic one to a bare metallic nitride's N or a metal's adsorbed O (whose hop to the metal is assumed), stays instead unless it's over 0.2 eV uphill in free energy, with that H adsorbed or gone as H₂ at 0.1 Pa, and always where we lack the H's energy. The layer is then taken to be complete, unless heat removes one of its molecules, or takes one over the top of a scission on a metal (other than a β hydrogen's), within a second, which may only thin it, and the precursor then has no rate. Nor has it where a form that wouldn't last crosses such a top, or loses one of two fragments other than H, sooner than it returns to the gas. Otherwise, where no form stays the surface is taken to be clean, though a few molecules may still break there, and where only another form does, whose layer wasn't calculated, the precursor has no rate. A layer is full by our own cut-off on what a further molecule gains, and a missing molecule's site is as it was before the inhibitor came. Further bonds, cross-links and reactions of a molecule's leftover ligands are left out, and only a few sorts of loss were searched. A form that has given off a by-product is assumed not to return, though on a hydroxylated oxide it might, by taking a neighbouring OH's proton.", "the_inhibitor's_fate": {"Ru(0001)": {"r²SCAN+rVV10": ["thins or decomposes", "thins or decomposes", "thins or decomposes"], "rev-vdW-DF2": ["thins or decomposes", "thins or decomposes", "thins or decomposes"], "optB88-vdW": ["thins or decomposes", "thins or decomposes", "thins or decomposes"]}, "SiO₂": {"r²SCAN+rVV10": ["reacts too slowly to stay", "reacts too slowly to stay", "reacts too slowly to stay"], "rev-vdW-DF2": ["reacts too slowly to stay", "reacts too slowly to stay", "reacts too slowly to stay"], "optB88-vdW": ["reacts too slowly to stay", "reacts too slowly to stay", "reacts too slowly to stay"], "HSE06-D3(BJ)": ["reacts too slowly to stay", "reacts too slowly to stay", "reacts too slowly to stay"], "ωB97M-V": ["reacts too slowly to stay", "reacts too slowly to stay", "reacts too slowly to stay"]}}, "log10_of_the_precursor's_uptake_on_Ru(0001)_over_that_on_SiO₂": {"without the inhibitor": {"r²SCAN+rVV10": [0.0, 0.0, 0.0], "rev-vdW-DF2": [0.0, 0.0, 0.0], "optB88-vdW": [0.0, 0.0, 0.0], "spread": [0.0, 0.0, 0.0]}}, "at_250_C": {"the inhibitor": "By r²SCAN+rVV10, on Ru(0001) the inhibitor thins or decomposes, and on SiO₂ it reacts too slowly to stay. On Ru(0001) heat breaks up a better-held molecule of the layer in very roughly 10^-6 s (C₄H₉S* → C₄H₉* + S*, +0.2 eV), though its fragments may rejoin. What that leaves can differ from the calculated gap.", "without the inhibitor": "By r²SCAN+rVV10, on Ru(0001) the precursor binds by 2.3 eV and stays, and is assumed to be taken up at every collision, which is an upper limit, as any barrier on its way in is left out. On SiO₂ the precursor is taken up by reacting (O–H* + AlMe₃ → O–AlMe₂* + CH₄), at about 10^4 s⁻¹. Its calculated uptake is within tenfold on the two by all 3 methods. It's over 1 s⁻¹ on both by all 3 methods."}}, "run_times": {"about": "Measured hours of all the calculations that this pair draws on, most of which other records share. A card is a GPU.", "programs": ["dft", "dft", "PET-MAD-S 1.6.0", "dft-python", "simple-dftd3 1.7"], "r²SCAN+rVV10": {"core_hours": 2484.62}, "rev-vdW-DF2": {"core_hours": 361.54}, "optB88-vdW": {"core_hours": 433.72}, "HSE06-D3(BJ)": {"core_hours": 0.88, "card_hours": 0.14}, "ωB97M-V": {"core_hours": 2.8, "card_hours": 0.23}, "searches, and other runs": {"core_hours": 867.9, "card_hours": 0.3}}}